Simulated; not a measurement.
{"series": "Responses to fields and strains: Hf0.5Zr0.5O2 with n C on cation sites, in a cell of 32 formula units, stress-free", "what_changes": "the number n", "about": "These values are gathered from the members' own records, and the series may have further members that aren't given here. A pair of members is compared in the methods that have both. The methods disagree on it if two put it in opposite orders, each by more than any stated margin, and it's otherwise too close to tell if one is within that margin. Signs are counted likewise. A percentage is null where the mean size is within the margin. Agreement between methods doesn't show that they're right.", "quantities": [{"quantity": "the polar phase's mean static permittivity", "methods_and_checks": ["DFT, for one domain at 0 K, from structures that the learned potential PET-MAD proposed. Each functional has its own relaxations. Against measurements, the static permittivity of stress-free cells in r²SCAN+rVV10 had errors of −31 to +145% (8 values) in HfO2 and its alloys and −11 to +27% (6 values) in ZrO2 and its alloys."], "members": [{"member": "n = 0 (Hf16Zr16O64)", "r²SCAN+rVV10": 22.9, "r²SCAN": 23.6, "PBEsol": 24.2, "LDA": 22.7, "HSE06": 22.7}, {"member": "n = 1 (Zr16Hf15CO64)", "r²SCAN+rVV10": 22.1, "r²SCAN": 22.9, "PBEsol": 23.4, "LDA": 22.0, "HSE06": 22.0}, {"member": "n = 2 (Hf15Zr15C2O64)", "r²SCAN+rVV10": 21.5, "r²SCAN": 22.2, "PBEsol": 22.7, "LDA": 21.4, "HSE06": 21.5}, {"member": "n = 4 (Hf14Zr14C4O64)", "note": "Its own record lists a doubt. The polar phase's ions don't respond linearly to fields of ±1 MV/cm in r²SCAN+rVV10, so its linear values may hold only for much smaller ones.", "r²SCAN+rVV10": 22.0, "r²SCAN": 22.4, "PBEsol": 28.4, "HSE06": 22.5}], "agreement": {"margin": 0.2, "all methods": {"on_each_member's_sign": {"agree": 4, "disagree": 0}, "on_each_pair's_order": {"agree": 3, "disagree": 2, "too_close_to_tell": 1}}, "r²SCAN against r²SCAN+rVV10": {"on_each_member's_sign": {"agree": 4, "disagree": 0}, "on_each_pair's_order": {"agree": 4, "disagree": 0, "too_close_to_tell": 2}, "mean_difference": 0.65, "mean_absolute_difference_as_percent_of_the_mean_size": 2.9, "mean_absolute_difference_in_changes_between_members_as_percent_of_their_mean_size": 27.9}, "PBEsol against r²SCAN+rVV10": {"on_each_member's_sign": {"agree": 4, "disagree": 0}, "on_each_pair's_order": {"agree": 4, "disagree": 1, "too_close_to_tell": 1}, "mean_difference": 2.55, "mean_absolute_difference_as_percent_of_the_mean_size": 11.5, "mean_absolute_difference_in_changes_between_members_as_percent_of_their_mean_size": 362.8}, "HSE06 against r²SCAN+rVV10": {"on_each_member's_sign": {"agree": 4, "disagree": 0}, "on_each_pair's_order": {"agree": 4, "disagree": 0, "too_close_to_tell": 2}, "mean_difference": 0.05, "mean_absolute_difference_as_percent_of_the_mean_size": 0.9, "mean_absolute_difference_in_changes_between_members_as_percent_of_their_mean_size": 51.2}, "LDA against r²SCAN+rVV10": {"on_each_member's_sign": {"agree": 3, "disagree": 0}, "on_each_pair's_order": {"agree": 3, "disagree": 0}, "mean_difference": -0.133, "mean_absolute_difference_as_percent_of_the_mean_size": 0.6, "mean_absolute_difference_in_changes_between_members_as_percent_of_their_mean_size": 7.1}}}, {"quantity": "the polar phase's e33, in C/m²", "methods_and_checks": ["DFT, for one domain at 0 K, from structures that the learned potential PET-MAD proposed. Each functional has its own relaxations. Signs are for an axis along the polarisation, as counted from the fluorite structure. This quantity wasn't checked against measurements in HfO2 or ZrO2."], "members": [{"member": "n = 0 (Hf16Zr16O64)", "r²SCAN+rVV10": -1.52, "r²SCAN": -1.37, "PBEsol": -1.44, "LDA": -1.61, "HSE06": -1.35}, {"member": "n = 1 (Zr16Hf15CO64)", "r²SCAN+rVV10": -1.16, "r²SCAN": -1.04, "PBEsol": -1.09, "LDA": -1.26, "HSE06": -1.02}, {"member": "n = 2 (Hf15Zr15C2O64)", "r²SCAN+rVV10": -0.78, "r²SCAN": -0.69, "PBEsol": -0.73, "LDA": -0.87, "HSE06": -0.67}, {"member": "n = 4 (Hf14Zr14C4O64)", "note": "Its own record lists a doubt. The polar phase's ions don't respond linearly to fields of ±1 MV/cm in r²SCAN+rVV10, so its linear values may hold only for much smaller ones.", "r²SCAN+rVV10": -0.51, "r²SCAN": -0.38, "PBEsol": -0.86, "HSE06": -0.4}], "agreement": {"margin": 0.015, "all methods": {"on_each_member's_sign": {"agree": 4, "disagree": 0}, "on_each_pair's_order": {"agree": 5, "disagree": 1}}, "r²SCAN against r²SCAN+rVV10": {"on_each_member's_sign": {"agree": 4, "disagree": 0}, "on_each_pair's_order": {"agree": 6, "disagree": 0}, "mean_difference": 0.122, "mean_absolute_difference_as_percent_of_the_mean_size": 12.3, "mean_absolute_difference_in_changes_between_members_as_percent_of_their_mean_size": 5.6}, "PBEsol against r²SCAN+rVV10": {"on_each_member's_sign": {"agree": 4, "disagree": 0}, "on_each_pair's_order": {"agree": 5, "disagree": 1}, "mean_difference": -0.0375, "mean_absolute_difference_as_percent_of_the_mean_size": 13.9, "mean_absolute_difference_in_changes_between_members_as_percent_of_their_mean_size": 38.4}, "HSE06 against r²SCAN+rVV10": {"on_each_member's_sign": {"agree": 4, "disagree": 0}, "on_each_pair's_order": {"agree": 6, "disagree": 0}, "mean_difference": 0.132, "mean_absolute_difference_as_percent_of_the_mean_size": 13.4, "mean_absolute_difference_in_changes_between_members_as_percent_of_their_mean_size": 6.2}, "LDA against r²SCAN+rVV10": {"on_each_member's_sign": {"agree": 3, "disagree": 0}, "on_each_pair's_order": {"agree": 3, "disagree": 0}, "mean_difference": -0.0933, "mean_absolute_difference_as_percent_of_the_mean_size": 8.1, "mean_absolute_difference_in_changes_between_members_as_percent_of_their_mean_size": 1.4}}}, {"quantity": "the polar phase's d33 with its plane clamped, in pm/V", "methods_and_checks": ["DFT, for one domain at 0 K, from structures that the learned potential PET-MAD proposed. Each functional has its own relaxations. Signs are for an axis along the polarisation, as counted from the fluorite structure. This quantity wasn't checked against measurements in HfO2 or ZrO2."], "members": [{"member": "n = 0 (Hf16Zr16O64)", "r²SCAN+rVV10": -3.88, "r²SCAN": -3.48, "PBEsol": -3.82, "LDA": -4.16, "HSE06": -3.32}, {"member": "n = 1 (Zr16Hf15CO64)", "r²SCAN+rVV10": -3.05, "r²SCAN": -2.74, "PBEsol": -2.98, "LDA": -3.29, "HSE06": -2.62}, {"member": "n = 2 (Hf15Zr15C2O64)", "r²SCAN+rVV10": -2.1, "r²SCAN": -1.89, "PBEsol": -2.05, "LDA": -2.31, "HSE06": -1.81}, {"member": "n = 4 (Hf14Zr14C4O64)", "note": "Its own record lists a doubt. The polar phase's softest strain has a modulus of 54 GPa in r²SCAN+rVV10, 53 GPa in r²SCAN, 31 GPa in PBEsol and 50 GPa in HSE06, so the constants d that involve it are uncertain. The polar phase's ions don't respond linearly to fields of ±1 MV/cm in r²SCAN+rVV10, so its linear values may hold only for much smaller ones.", "r²SCAN+rVV10": -1.49, "r²SCAN": -1.12, "PBEsol": -2.75, "HSE06": -1.22}], "agreement": {"margin": 0.05, "all methods": {"on_each_member's_sign": {"agree": 4, "disagree": 0}, "on_each_pair's_order": {"agree": 5, "disagree": 1}}, "r²SCAN against r²SCAN+rVV10": {"on_each_member's_sign": {"agree": 4, "disagree": 0}, "on_each_pair's_order": {"agree": 6, "disagree": 0}, "mean_difference": 0.322, "mean_absolute_difference_as_percent_of_the_mean_size": 12.3, "mean_absolute_difference_in_changes_between_members_as_percent_of_their_mean_size": 7.8}, "PBEsol against r²SCAN+rVV10": {"on_each_member's_sign": {"agree": 4, "disagree": 0}, "on_each_pair's_order": {"agree": 5, "disagree": 1}, "mean_difference": -0.27, "mean_absolute_difference_as_percent_of_the_mean_size": 13.7, "mean_absolute_difference_in_changes_between_members_as_percent_of_their_mean_size": 49.3}, "HSE06 against r²SCAN+rVV10": {"on_each_member's_sign": {"agree": 4, "disagree": 0}, "on_each_pair's_order": {"agree": 6, "disagree": 0}, "mean_difference": 0.387, "mean_absolute_difference_as_percent_of_the_mean_size": 14.7, "mean_absolute_difference_in_changes_between_members_as_percent_of_their_mean_size": 12.4}, "LDA against r²SCAN+rVV10": {"on_each_member's_sign": {"agree": 3, "disagree": 0}, "on_each_pair's_order": {"agree": 3, "disagree": 0}, "mean_difference": -0.243, "mean_absolute_difference_as_percent_of_the_mean_size": 8.1, "mean_absolute_difference_in_changes_between_members_as_percent_of_their_mean_size": 3.9}}}, {"quantity": "the tetragonal phase's mean static permittivity", "methods_and_checks": ["DFT, for one domain at 0 K, from structures that the learned potential PET-MAD proposed. Each functional has its own relaxations. Against measurements, the static permittivity of stress-free cells in r²SCAN+rVV10 had errors of −31 to +145% (8 values) in HfO2 and its alloys and −11 to +27% (6 values) in ZrO2 and its alloys."], "members": [{"member": "n = 0 (Hf16Zr16O64)", "r²SCAN+rVV10": 60.2, "r²SCAN": 77.3, "PBEsol": 63.4, "LDA": 46.2, "HSE06": 62.9}, {"member": "n = 1 (Zr16Hf15CO64)", "note": "In r²SCAN+rVV10, r²SCAN, PBEsol and HSE06 the tetragonal cell has distorted with the cell's own period, and only 42 to 48% of the Hf and Zr that could have eight bonds keep them. That can halve its permittivity. The other methods are in a less distorted form.", "r²SCAN+rVV10": 34.3, "r²SCAN": 34.7, "PBEsol": 36.0, "LDA": 38.3, "HSE06": 31.1}, {"member": "n = 2 (Hf15Zr15C2O64)", "note": "In every method the tetragonal cell has distorted with the cell's own period, and only 27 to 37% of the Hf and Zr that could have eight bonds keep them. That can halve its permittivity.", "r²SCAN+rVV10": 28.3, "r²SCAN": 28.6, "PBEsol": 29.0, "LDA": 27.1, "HSE06": 27.1}, {"member": "n = 4 (Hf14Zr14C4O64)", "note": "No value in r²SCAN+rVV10. It distorted past our own limits for counting it as that phase."}], "agreement": {"margin": 0.5, "all methods": {"on_each_member's_sign": {"agree": 3, "disagree": 0}, "on_each_pair's_order": {"agree": 3, "disagree": 0}}, "r²SCAN against r²SCAN+rVV10": {"on_each_member's_sign": {"agree": 3, "disagree": 0}, "on_each_pair's_order": {"agree": 3, "disagree": 0}, "mean_difference": 5.93, "mean_absolute_difference_as_percent_of_the_mean_size": 14.5, "mean_absolute_difference_in_changes_between_members_as_percent_of_their_mean_size": 52.7}, "PBEsol against r²SCAN+rVV10": {"on_each_member's_sign": {"agree": 3, "disagree": 0}, "on_each_pair's_order": {"agree": 3, "disagree": 0}, "mean_difference": 1.87, "mean_absolute_difference_as_percent_of_the_mean_size": 4.6, "mean_absolute_difference_in_changes_between_members_as_percent_of_their_mean_size": 7.8}, "LDA against r²SCAN+rVV10": {"on_each_member's_sign": {"agree": 3, "disagree": 0}, "on_each_pair's_order": {"agree": 3, "disagree": 0}, "mean_difference": -3.73, "mean_absolute_difference_as_percent_of_the_mean_size": 15.6, "mean_absolute_difference_in_changes_between_members_as_percent_of_their_mean_size": 56.4}, "HSE06 against r²SCAN+rVV10": {"on_each_member's_sign": {"agree": 3, "disagree": 0}, "on_each_pair's_order": {"agree": 3, "disagree": 0}, "mean_difference": -0.567, "mean_absolute_difference_as_percent_of_the_mean_size": 5.8, "mean_absolute_difference_in_changes_between_members_as_percent_of_their_mean_size": 18.5}}}, {"quantity": "the monoclinic phase's mean static permittivity", "methods_and_checks": ["DFT, for one domain at 0 K, from structures that the learned potential PET-MAD proposed. Each functional has its own relaxations. Against measurements, the static permittivity of stress-free cells in r²SCAN+rVV10 had errors of −31 to +145% (8 values) in HfO2 and its alloys and −11 to +27% (6 values) in ZrO2 and its alloys."], "members": [{"member": "n = 0 (Hf16Zr16O64)", "r²SCAN+rVV10": 18.5, "r²SCAN": 18.8, "PBEsol": 19.4, "LDA": 18.5, "HSE06": 18.1}, {"member": "n = 1 (Zr16Hf15CO64)", "r²SCAN+rVV10": 17.8, "r²SCAN": 18.2, "PBEsol": 18.7, "LDA": 17.7, "HSE06": 17.5}, {"member": "n = 2 (Hf15Zr15C2O64)", "r²SCAN+rVV10": 17.2, "r²SCAN": 17.7, "PBEsol": 18.2, "LDA": 17.2, "HSE06": 17.1}, {"member": "n = 4 (Hf14Zr14C4O64)", "r²SCAN+rVV10": 15.7, "r²SCAN": 16.1, "PBEsol": 16.5, "LDA": 15.6, "HSE06": 15.6}], "agreement": {"margin": 0.2, "all methods": {"on_each_member's_sign": {"agree": 4, "disagree": 0}, "on_each_pair's_order": {"agree": 6, "disagree": 0}}, "r²SCAN against r²SCAN+rVV10": {"on_each_member's_sign": {"agree": 4, "disagree": 0}, "on_each_pair's_order": {"agree": 6, "disagree": 0}, "mean_difference": 0.4, "mean_absolute_difference_as_percent_of_the_mean_size": 2.3, "mean_absolute_difference_in_changes_between_members_as_percent_of_their_mean_size": 6.7}, "PBEsol against r²SCAN+rVV10": {"on_each_member's_sign": {"agree": 4, "disagree": 0}, "on_each_pair's_order": {"agree": 6, "disagree": 0}, "mean_difference": 0.9, "mean_absolute_difference_as_percent_of_the_mean_size": 5.2, "mean_absolute_difference_in_changes_between_members_as_percent_of_their_mean_size": 6.7}, "LDA against r²SCAN+rVV10": {"on_each_member's_sign": {"agree": 4, "disagree": 0}, "on_each_pair's_order": {"agree": 6, "disagree": 0}, "mean_difference": -0.05, "mean_absolute_difference_as_percent_of_the_mean_size": 0.3, "mean_absolute_difference_in_changes_between_members_as_percent_of_their_mean_size": 4.4}, "HSE06 against r²SCAN+rVV10": {"on_each_member's_sign": {"agree": 4, "disagree": 0}, "on_each_pair's_order": {"agree": 6, "disagree": 0}, "mean_difference": -0.225, "mean_absolute_difference_as_percent_of_the_mean_size": 1.3, "mean_absolute_difference_in_changes_between_members_as_percent_of_their_mean_size": 12.2}}}]}